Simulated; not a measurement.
{"formula": "BiMnO3", "space_group": "C2/c", "property": "dielectric response", "method": {"name": "r²SCAN+U (U = 1.7 eV on Mn) finite displacements for the vibrations and the Born charges, by forces and Berry phases, and PBEsol+U (U = 3.9 eV on Mn) perturbation theory for the electronic permittivity, at 0 K, in its magnetic order", "program": "dft", "known_error": "In our tests on magnetic insulators, nearly all with a U, PBEsol's electronic permittivity on its own structures was typically 17% above the measured one (17 crystals, whose mean errors ran from 5 to 40%), and in CrN, where it stood in as it does here, both permittivities were about 35% above those of one measured film."}, "notes": ["The indices and the reflectance, at normal incidence, hold well below the gap and above the vibrations, and the polarisability is by Clausius and Mossotti's relation. A single permittivity is a mean over directions, and the single index and the reflectance follow from the mean electronic permittivity. The principal indices are listed lowest first, and the birefringence is their spread.", "Tensors have x along a and y in the plane of a and b, and a Born tensor is that of the atom at its site's listed position, with a row for each direction of the field. An element's sites are numbered in the structure's order.", "The listed frequencies are harmonic, at Γ and transverse, with each degenerate set given once. Stability away from Γ wasn't calculated.", "The values leave out spin–orbit coupling.", "The remaining notes are on the crystal's structure and ground state.", "In our tests on oxides, the gap in r²SCAN with a U missed measured ones by 0.5 eV on average, and was about as often too wide as too narrow.", "r²SCAN+U can choose the wrong magnetic order, or give one to a crystal that really has none."], "caution": "Some of these results are doubtful; see the notes after them.", "structure": {"cell": {"a": 9.582, "b": 5.634, "c": 9.891, "beta": 110.74}, "sites": [["Bi", "8f", 0.1366, 0.2163, 0.626], ["Mn", "4c", 0.25, 0.25, 0], ["Mn", "4e", 0, 0.2131, 0.25], ["O", "8f", 0.0981, 0.173, 0.0813], ["O", "8f", 0.1465, 0.4323, 0.3685], ["O", "8f", 0.147, 0.0455, 0.8358]], "relaxed_in": "r²SCAN+U (U = 1.7 eV on Mn)", "starting_structure": "a calculated one from the Materials Project"}, "values": {"static_permittivity": 41.5, "electronic_permittivity": 11.4, "ionic_permittivity": 30.1, "refractive_index": 3.37, "principal_refractive_indices": [3.251, 3.372, 3.495], "birefringence": 0.244, "reflectance_below_the_gap": 0.295, "electronic_polarisability_Å3_per_formula_unit": 11.6, "static_permittivity_tensor": [[50.9, 0, 2.6], [0, 32.2, 0], [2.6, 0, 41.4]], "electronic_permittivity_tensor": [[11.9, 0, 0.4], [0, 10.6, 0], [0.4, 0, 11.7]], "born_charges_e": [{"site": "Bi", "mean": 4.58, "tensor": [[4.94, -0.01, 0.31], [0.79, 4.12, -0.18], [0.36, 0.02, 4.69]]}, {"site": "Mn1", "mean": 3.45, "tensor": [[3.63, 1.26, 0.29], [0.74, 3.27, 0.91], [-0.22, 0.48, 3.44]]}, {"site": "Mn2", "mean": 3.56, "tensor": [[4.31, 0, 1.31], [0, 3.16, 0], [0.82, 0, 3.21]]}, {"site": "O1", "mean": -2.7, "tensor": [[-3.33, -0.32, -0.55], [-0.21, -2.45, 0.36], [0.11, 0.95, -2.34]]}, {"site": "O2", "mean": -2.55, "tensor": [[-3.5, -0.16, -0.35], [-0.34, -1.73, 0.24], [-0.52, -0.27, -2.43]]}, {"site": "O3", "mean": -2.83, "tensor": [[-2.08, -0.45, -0.21], [-0.49, -3.17, -0.75], [-0.25, -0.31, -3.25]]}], "infrared_active_frequencies_cm-1": [73, 73, 85, 88, 105, 139, 192, 200, 221, 222, 237, 240, 275, 277, 311, 317, 321, 349, 352, 374, 374, 407, 454, 465, 473, 480, 527, 554, 556, 588], "permittivity_that_each_adds": [0.56, 2.76, 0.01, 8.36, 3.9, 4.27, 0.54, 0.38, 0.09, 0.47, 0.42, 0.01, 0.0, 0.86, 2.24, 0.47, 0.57, 0.77, 0.95, 0.63, 0.01, 0.01, 0.47, 0.37, 0.23, 0.15, 0.07, 0.45, 0.04, 0.11], "other_optical_frequencies_cm-1": [46, 74, 87, 98, 99, 106, 131, 186, 211, 232, 243, 277, 284, 321, 341, 351, 352, 377, 405, 409, 434, 438, 457, 509, 509, 563, 585], "highest_polar_longitudinal_frequency_cm-1": 607}, "measured": ["The measured highest Raman-active phonon that isn't an LO mode is 637 cm⁻¹, at 300 K, by Raman spectroscopy, on a single crystal (Toulemonde et al., Physical Review B, 2014).", "The measured static permittivity is about 30, below 100 K, by dielectric spectroscopy, on a polycrystal (Goian et al., arXiv:1209.2321, 2012).", "A measured frequency includes anharmonicity, which a harmonic one leaves out, and a mode that the measurement doesn't see can lie higher.", "A static permittivity can change greatly with temperature where a phonon is soft.", "Measured: highest zone-centre phonon 635 cm⁻¹ (monoclinic distorted perovskite, single crystal, 300 K, Raman).", "Measured: highest zone-centre phonon 637.4 cm⁻¹ (300 K, Raman scattering).", "Measured: static permittivity 30 (monoclinic perovskite, ceramic, dielectric spectroscopy with THz and IR spectra)."], "ground_state": {"method": "r²SCAN+U", "program": "dft", "energy_above_hull_meV_per_atom": 23, "magnetic_order": "ferromagnetic"}, "notes_on_the_results": {"notes": ["Perturbation theory here doesn't take r²SCAN with spin, so the electronic permittivity is PBEsol+U's, on the same structure. HSE06 gave no electronic permittivity. The response to a field didn't converge with the k-points of our usual mesh, and no finer one was run. So PBEsol stood in for HSE06, with a U of 3.9 eV on Mn. In our tests PBEsol+U's value was 8 to 34% above HSE06's in seven magnets, and 81% in one with a narrow gap, so it doesn't compare well with another crystal's in HSE06.", "Of the 30.1 that the ions add to the mean permittivity, 8.36 comes from the vibration at 88 cm⁻¹ (kinetic energy 58% O, 24% Bi and 18% Mn), 4.27 from that at 139 cm⁻¹ (37% Mn, 34% Bi and 29% O) and 3.90 from that at 105 cm⁻¹ (56% O, 27% Mn and 17% Bi). The lowest vibration that adds 0.1 or more is at 73 cm⁻¹ (93% Bi), and adds 0.56. The polar vibrations' mean frequency, weighted by what each adds and taken over inverse squares, is 113 cm⁻¹.", "The lowest optical vibration's kinetic energy is 78% Bi and 15% O, and the highest one's 87% O and 12% Mn.", "With so narrow a gap the electronic permittivity can be far off.", "The structure's symmetry forbids piezoelectricity.", "For comparison, the crystal was relaxed again and calculated wholly in PBEsol, with a U of 3.9 eV on Mn. Its volume there is 1.0% smaller. That gives a mean electronic permittivity of 11.79 and a static one of 46.7, with the lowest vibration at 46 cm⁻¹. That relaxation, and any run in PBEsol with phonons or Berry phases, count in this record's times, but not in its values."]}, "run_times": {"this_property": ["r²SCAN+U finite-difference Γ-point phonons with their ground state (20 atoms, 160 k-points, spin-polarised): 43 min on 16 vCPUs (Intel Xeon).", "r²SCAN+U single point with Berry-phase polarisation, 31 runs (20 atoms, 7×7×7 k-mesh, spin-polarised): 2.4 to 11 min each on 16 vCPUs, summing to 3.8 h.", "HSE06 single point (20 atoms, 32 k-points, spin-polarised): 2.8 min on 16 vCPUs (AMD EPYC).", "HSE06 DFPT permittivity and Born charges with their ground state (20 atoms, 32 k-points, spin-polarised): 30 min on 32 vCPUs (Intel Xeon).", "PBEsol+U single point, 6 runs (20 atoms, spin-polarised): from 10 s (24 k-points, light settings) to 15 s (32 k-points) on 4 vCPUs (Intel Xeon), summing to 70 s.", "PBEsol+U single point, 3 runs (20 atoms, spin-polarised): from 9 s to 29 s (both of those: 160 k-points) on 16 vCPUs (AMD EPYC), summing to 57 s.", "PBEsol+U search for the lowest filling of the orbitals, 3 runs (20 atoms, 15 k-points, spin-polarised, light settings): 10 to 13 s each on 4 vCPUs (Intel Xeon), summing to 35 s.", "PBEsol+U single point with band energies, 6 runs (20 atoms, 160 k-points, spin-polarised): from 13 s (bands at 47 k-points) to 38 s (bands at 73 k-points) on 16 vCPUs, summing to 2.5 min.", "PBEsol+U DFPT permittivity and Born charges with their ground state, 3 runs (20 atoms, spin-polarised): from 6.6 min (160 k-points, 1,280-point k-mesh for the field's response in a reduced basis) to 26 min (720 k-points, 2,048-point k-mesh for the field's response in a reduced basis) on 32 vCPUs (AMD EPYC), summing to 58 min.", "PBEsol+U relaxation (20 atoms, 75 k-points, spin-polarised, 7 steps): 14 s on 16 vCPUs (AMD EPYC).", "PBEsol+U DFPT Γ-point phonons, permittivity and Born charges with their ground state (20 atoms, 160 k-points, 1,280-point k-mesh for the field's response in a reduced basis, spin-polarised): 19 min on 32 vCPUs (AMD EPYC).", "Together these used 131 vCPU-hours."]}}